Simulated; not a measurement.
{"formula": "SrLa2SnO6", "space_group": "R-3", "property": "spin–orbit splittings at the band edges", "method": {"name": "r²SCAN with spin–orbit coupling", "program": "dft", "known_error": "In our tests on 11 semiconductors with no atom heavier than tellurium, r²SCAN's split-off energies were typically 5% under the measured ones (in Carrier and Wei, arXiv:cond-mat/0403409), while its gaps are usually too narrow, and its spin splittings have had only one test against measurement (Sakano et al., arXiv:1205.3005)."}, "notes": ["The bands, and so the gap, were made self-consistent with spin–orbit coupling, with no atom moved.", "The crystal has an inversion, which with time reversal keeps every level twofold, so no band's spins are split.", "Coordinates of k are in the reciprocal axes of the conventional cell.", "The remaining notes are on the crystal's structure and ground state.", "The gap in r²SCAN is typically 20 to 30% too narrow, by our tests."], "values": {"r²SCAN_gap_without_the_coupling_eV": 4.41, "r²SCAN_gap_with_the_coupling_eV": 4.41, "valence_top_at": "zone-boundary point k = (0.5, 0, 0.5)", "conduction_bottom_at": "Γ", "valence_spin_splitting_meV": 0, "valence_spin_splitting_coefficient_α_eV_Å": 0, "conduction_spin_splitting_meV": 0, "conduction_spin_splitting_coefficient_α_eV_Å": 0}, "structure": {"cell": {"a": 6.122, "c": 14.45}, "sites": [["Sr", "3a", 0, 0, 0], ["La", "6c", 0, 0, 0.2721], ["Sn", "3b", 0, 0, 0.5], ["O", "18f", 0.022, 0.2819, 0.5863]], "relaxed_in": "r²SCAN", "starting_structure": "a calculated one from the Alexandria database"}, "ground_state": {"method": "r²SCAN", "program": "dft", "energy_above_hull_meV_per_atom": 71, "magnetic_order": "none"}, "notes_on_the_results": {"notes": ["Without the coupling, neither edge is a threefold level that lies clear of the other bands, so no split-off energy is given."]}, "run_times": {"this_property": ["r²SCAN+SOC single point with band energies (10 atoms, 4×4×4 k-mesh, with a search for the band edges over many further k-points): 9 s on 16 vCPUs (AMD EPYC)."]}}